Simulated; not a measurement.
{"material": "amorphous Hf₀.₆Mg₀.₄O₁.₆ on Si", "family": "amorphous insulators on silicon, germanium and other cubic channels", "design": {"channel": "Si", "host": "Hf", "guest": "Mg", "share": 0.4, "nitrogen": 0}, "what": "one periodic stack of amorphous Hf₀.₆Mg₀.₄O₁.₆ and Si(001), with two interfaces", "formula": "Hf27Mg18O88Si88", "method": "A stack is periodic, with two abrupt interfaces on Si(001), and has no native oxide, interlayer, hydrogen or fixed charge. The insulator has just enough extra anions to take the electrons of the faces' cut bonds. The insulator was melted and quenched between the faces by the learned potential PET-MAD, with every mass set to 25 u, under restraints that keep the channel whole, its back bonds free of anions, the anions apart and the film unpolarised. Then r²SCAN relaxed it for up to about eight steps at one k-point, with the channel's inner planes held, and lined up the two sides by the potentials at their atoms. The insulator's edges are medians over 6 cells of the glass alone, which PET-MAD quenched and r²SCAN relaxed. They are from PBE0 with 1/ε∞ of exact exchange, in one snapshot of PET-MAD's zero-point and 300 K vibrations. The channel's edges are HSE06's at r²SCAN's lattice, with the valence edge raised as spin–orbit coupling raises r²SCAN's. The code is our DFT code, but for the channel's lattice and spin–orbit shift and the glass's ε∞, which are VASP's.", "check_against_measurements": {"summary": "This method failed its check, against internal photoemission from one group on 12 channels and photoemission from seven groups on silicon. Between channels, a change in the insulator's conduction edge over the channel's valence edge was 0.68 eV off (root mean square), where 0.5 was allowed and predicting no change gives 0.70. A change of insulator was 0.69 eV off for electrons, against 0.64, and 0.87 for holes, against 0.92. Without silica, both were about twice as far off as predicting no change. Against internal photoemission, the conduction edges of insulators other than silica lay 0.5 eV too low on silicon, on average, and 0.5 eV too high on germanium. Barriers for holes were 0.7 eV too high on average, and Al₂O₃'s and HfO₂'s on silicon 0.9 to 2.3 eV too high. Nine of the alloy channels weren't compared, SiGe among them. The channel's gap, which the barrier for electrons subtracts, is unchecked, as are the density, the permittivity and the bonds.", "properties": {}}, "caveats": ["The potential feels no long-range field, and it sets where the ions near the interface end up, and so the interface's dipole. Melting eight pairs again in r²SCAN moved their mean barriers by up to 0.7 eV, and the standard errors leave that out.", "A stack has a gap if r²SCAN gives it over 0.3 eV at its one k-point. The others are averaged in, and the mean is unsound if they are the majority.", "By our own rule, a cell is partly crystallised if its cations' strongest Bragg peak is over half a perfect crystal's. Glassy ones have 0.15 to 0.4 of it, and some lie between.", "The hybrid's gaps of these glasses can miss those of real films by about 2 eV either way. Silica's is 9.9 eV against a measured 8.9 (Afanas'ev and Stesmans, 2000)."], "against_photoemission": "This very pair wasn't compared. In the check's HfO₂ on Si, the insulator's conduction edge over the channel's valence edge is 0.65 eV below the median of 3 series of measurements (whose values span 0.1 eV), and the barrier for holes is 1.12 eV above the median of 6 series of measurements (whose values span 0.6 eV). In the check's Hf₀.₇Si₀.₃O₂ on Si, the insulator's conduction edge over the channel's valence edge is 0.37 eV below the median of 2 series of measurements (whose values span 0.5 eV), and the barrier for holes is 1.20 eV above the median of 2 series of measurements (whose values span 0.6 eV). In the check's Hf₀.₉Si₀.₁O₂ on Si, the insulator's conduction edge over the channel's valence edge is 0.25 eV below one group's measured value, and the barrier for holes is 0.63 eV above one group's measured value. This design may miss by another amount.", "this_stack": {"electron_barrier_ev": 1.5, "hole_barrier_ev": 3.622, "r2scan_gap_at_one_k_point_ev": 1.27}, "mean_of_all_stacks": {"electron_barrier_ev": 1.627, "hole_barrier_ev": 3.495, "percent_with_a_gap": 100.0}, "partly_crystallised": false, "strongest_bragg_peak_of_the_cations": 0.31, "mean_atom_of_the_channel_faces": {"bonds_to_insulator_anions": 2.062, "bonds_to_insulator_cations": 0.0, "bonds_along_the_face": 0.0, "share_with_under_four_bonds": 0.0}, "largest_force_left_ev_angstrom": 0.228, "quench_ps": 14.4, "structure_from_learned_potential": {"lattice_angstrom": [[10.88, 0.0, 0.0], [0.0, 10.88, 0.0], [0.0, 0.0, 29.573]], "sites_fractional": [["Si", 0.0123, 0.0066, 0.4543], ["Si", 0.2208, 0.2126, 0.4581], ["Si", 0.9829, 0.4873, 0.4541], ["Si", 0.2767, 0.7679, 0.4554], ["Si", 0.4809, 0.9856, 0.4606], ["Si", 0.7844, 0.2724, 0.4654], ["Si", 0.5271, 0.5262, 0.4562], ["Si", 0.7403, 0.7293, 0.4669], ["Si", 0.1285, 0.3715, 0.4144], ["Si", 0.3731, 0.1211, 0.4132], ["Si", 0.1281, 0.8704, 0.4116], ["Si", 0.3826, 0.6267, 0.4107], ["Si", 0.6312, 0.3699, 0.4176], ["Si", 0.8738, 0.1273, 0.4141], ["Si", 0.6327, 0.8771, 0.4195], ["Si", 0.8714, 0.6293, 0.4132], ["Si", 0.0003, 0.2509, 0.3676], ["Si", 0.2509, 0.9984, 0.3664], ["Si", 0.9992, 0.7486, 0.3675], ["Si", 0.2511, 0.4994, 0.3683], ["Si", 0.5015, 0.2506, 0.3699], ["Si", 0.7487, 0.001, 0.3695], ["Si", 0.5078, 0.7571, 0.3682], ["Si", 0.7481, 0.4987, 0.3684], ["Si", 0.125, 0.125, 0.3219], ["Si", 0.375, 0.375, 0.3219], ["Si", 0.125, 0.625, 0.3219], ["Si", 0.375, 0.875, 0.3219], ["Si", 0.625, 0.125, 0.3219], ["Si", 0.875, 0.375, 0.3219], ["Si", 0.625, 0.625, 0.3219], ["Si", 0.875, 0.875, 0.3219], ["Si", 0.0, 0.0, 0.2759], ["Si", 0.25, 0.25, 0.2759], ["Si", 0.0, 0.5, 0.2759], ["Si", 0.25, 0.75, 0.2759], ["Si", 0.5, 0.0, 0.2759], ["Si", 0.75, 0.25, 0.2759], ["Si", 0.5, 0.5, 0.2759], ["Si", 0.75, 0.75, 0.2759], ["Si", 0.125, 0.375, 0.2299], ["Si", 0.375, 0.125, 0.2299], ["Si", 0.125, 0.875, 0.2299], ["Si", 0.375, 0.625, 0.2299], ["Si", 0.625, 0.375, 0.2299], ["Si", 0.875, 0.125, 0.2299], ["Si", 0.625, 0.875, 0.2299], ["Si", 0.875, 0.625, 0.2299], ["Si", 0.0, 0.25, 0.1839], ["Si", 0.25, 0.0, 0.1839], ["Si", 0.0, 0.75, 0.1839], ["Si", 0.25, 0.5, 0.1839], ["Si", 0.5, 0.25, 0.1839], ["Si", 0.75, 0.0, 0.1839], ["Si", 0.5, 0.75, 0.1839], ["Si", 0.75, 0.5, 0.1839], ["Si", 0.125, 0.125, 0.138], ["Si", 0.375, 0.375, 0.138], ["Si", 0.125, 0.625, 0.138], ["Si", 0.375, 0.875, 0.138], ["Si", 0.625, 0.125, 0.138], ["Si", 0.875, 0.375, 0.138], ["Si", 0.625, 0.625, 0.138], ["Si", 0.875, 0.875, 0.138], ["Si", 0.9987, 0.9996, 0.0908], ["Si", 0.2496, 0.2503, 0.0875], ["Si", 0.0035, 0.4983, 0.0933], ["Si", 0.2471, 0.7516, 0.0944], ["Si", 0.4946, 0.0057, 0.0899], ["Si", 0.7476, 0.2483, 0.0911], ["Si", 0.4984, 0.4992, 0.0917], ["Si", 0.745, 0.7566, 0.09], ["Si", 0.1148, 0.3737, 0.0416], ["Si", 0.3776, 0.1307, 0.0377], ["Si", 0.1241, 0.8705, 0.0471], ["Si", 0.3653, 0.6261, 0.0486], ["Si", 0.6108, 0.3641, 0.0462], ["Si", 0.8692, 0.116, 0.0433], ["Si", 0.6133, 0.8803, 0.0416], ["Si", 0.8802, 0.6265, 0.05], ["Si", 0.9632, 0.2633, 0.997], ["Si", 0.2663, 0.9675, 0.9994], ["Si", 0.0097, 0.7375, 0.9995], ["Si", 0.2147, 0.5336, 0.0019], ["Si", 0.5165, 0.23, 0.9784], ["Si", 0.7139, 0.0313, 0.9942], ["Si", 0.4689, 0.7579, 0.9991], ["Si", 0.7708, 0.473, 0.0127], ["Mg", 0.6911, 0.3125, 0.5695], ["Hf", 0.0981, 0.8916, 0.9008], ["O", 0.4709, 0.4388, 0.6623], ["O", 0.3054, 0.8788, 0.5967], ["O", 0.5185, 0.5831, 0.8615], ["O", 0.6032, 0.1742, 0.6049], ["O", 0.6028, 0.6866, 0.6392], ["O", 0.8321, 0.8152, 0.7203], ["O", 0.0334, 0.5632, 0.4976], ["O", 0.7294, 0.3944, 0.7894], ["O", 0.3634, 0.6342, 0.6025], ["O", 0.4303, 0.0929, 0.8526], ["O", 0.4748, 0.8793, 0.8819], ["O", 0.9517, 0.2079, 0.8475], ["O", 0.4959, 0.2894, 0.7696], ["O", 0.0525, 0.7587, 0.5795], ["O", 0.4656, 0.1273, 0.9397], ["O", 0.7822, 0.752, 0.5202], ["Mg", 0.133, 0.574, 0.9048], ["Mg", 0.3277, 0.6011, 0.8176], ["Hf", 0.2221, 0.2788, 0.5698], ["O", 0.2141, 0.9767, 0.8614], ["Hf", 0.1357, 0.6098, 0.5475], ["O", 0.3739, 0.6745, 0.6963], ["Hf", 0.4611, 0.0191, 0.7099], ["O", 0.6294, 0.628, 0.4727], ["O", 0.6227, 0.4811, 0.5837], ["O", 0.2292, 0.1346, 0.6155], ["O", 0.1217, 0.7297, 0.8713], ["O", 0.8294, 0.0104, 0.6703], ["Hf", 0.5751, 0.4299, 0.8235], ["O", 0.3819, 0.1779, 0.6849], ["Hf", 0.5931, 0.9986, 0.5713], ["O", 0.2462, 0.4664, 0.5509], ["Mg", 0.3622, 0.9249, 0.8291], ["Hf", 0.434, 0.4864, 0.5676], ["Hf", 0.6557, 0.5045, 0.6565], ["O", 0.6588, 0.5846, 0.7182], ["O", 0.2617, 0.5004, 0.8653], ["Hf", 0.0862, 0.4871, 0.7325], ["O", 0.8369, 0.5109, 0.6365], ["O", 0.85, 0.3623, 0.9849], ["O", 0.8264, 0.7713, 0.6141], ["Hf", 0.626, 0.5676, 0.9213], ["O", 0.0817, 0.8485, 0.7573], ["O", 0.7134, 0.7101, 0.8947], ["O", 0.0352, 0.2806, 0.5681], ["Hf", 0.9625, 0.9578, 0.7174], ["O", 0.1813, 0.6267, 0.768], ["O", 0.006, 0.4472, 0.8858], ["Mg", 0.8368, 0.0595, 0.8443], ["O", 0.4156, 0.7638, 0.8005], ["O", 0.553, 0.9549, 0.6377], ["O", 0.4436, 0.3269, 0.8509], ["O", 0.0154, 0.0061, 0.5845], ["Hf", 0.1578, 0.9661, 0.6253], ["O", 0.9524, 0.9372, 0.4972], ["Hf", 0.439, 0.7886, 0.6393], ["O", 0.7082, 0.4324, 0.8797], ["O", 0.144, 0.6164, 0.6752], ["Mg", 0.4227, 0.4069, 0.7277], ["O", 0.0361, 0.5363, 0.5995], ["Mg", 0.8207, 0.847, 0.9134], ["Mg", 0.7104, 0.8531, 0.6694], ["Hf", 0.3593, 0.1967, 0.8037], ["O", 0.7093, 0.1638, 0.8767], ["O", 0.2496, 0.4105, 0.7143], ["O", 0.5087, 0.6732, 0.9568], ["Mg", 0.6792, 0.6956, 0.5766], ["O", 0.9305, 0.0778, 0.7682], ["O", 0.6626, 0.174, 0.978], ["Hf", 0.8088, 0.6579, 0.7526], ["O", 0.9115, 0.6224, 0.8053], ["O", 0.9414, 0.9394, 0.8756], ["O", 0.41, 0.3131, 0.5812], ["O", 0.6234, 0.1123, 0.7133], ["Hf", 0.7264, 0.1544, 0.6569], ["O", 0.9395, 0.5901, 0.7093], ["Hf", 0.1972, 0.2276, 0.6828], ["O", 0.6918, 0.3263, 0.6826], ["Mg", 0.9069, 0.1487, 0.5608], ["O", 0.4643, 0.4862, 0.5031], ["O", 0.5134, 0.3621, 0.9473], ["O", 0.0228, 0.3309, 0.6902], ["Mg", 0.877, 0.451, 0.8323], ["O", 0.2746, 0.2428, 0.5067], ["O", 0.7627, 0.2289, 0.5175], ["Hf", 0.5909, 0.7738, 0.8494], ["O", 0.1109, 0.1127, 0.4697], ["Hf", 0.0725, 0.2828, 0.8905], ["O", 0.1959, 0.997, 0.9513], ["O", 0.3784, 0.8745, 0.4746], ["Hf", 0.9787, 0.3733, 0.6252], ["O", 0.4594, 0.5261, 0.7763], ["O", 0.1088, 0.6318, 0.9793], ["O", 0.9803, 0.2161, 0.9446], ["Hf", 0.0504, 0.2118, 0.7881], ["O", 0.5381, 0.8167, 0.5654], ["O", 0.3922, 0.0289, 0.7708], ["Mg", 0.4699, 0.2656, 0.6388], ["O", 0.5474, 0.8466, 0.7101], ["O", 0.1891, 0.235, 0.835], ["O", 0.2077, 0.1936, 0.7524], ["Hf", 0.3548, 0.391, 0.9065], ["Hf", 0.9678, 0.6657, 0.6422], ["O", 0.0606, 0.8334, 0.6681], ["O", 0.0906, 0.0678, 0.6827], ["Hf", 0.198, 0.7626, 0.7134], ["Mg", 0.7636, 0.2877, 0.9203], ["O", 0.5197, 0.0354, 0.5106], ["Mg", 0.0613, 0.7233, 0.8088], ["O", 0.7444, 0.5582, 0.9694], ["O", 0.8329, 0.2541, 0.6111], ["O", 0.9662, 0.8084, 0.9535], ["Mg", 0.2933, 0.5214, 0.6577], ["O", 0.1902, 0.3657, 0.6321], ["O", 0.2674, 0.4974, 0.9527], ["O", 0.2426, 0.2561, 0.92], ["O", 0.6587, 0.7175, 0.7889], ["O", 0.009, 0.3879, 0.7821], ["Hf", 0.9093, 0.8682, 0.5587], ["Hf", 0.5107, 0.6926, 0.7463], ["Mg", 0.6641, 0.2717, 0.7461], ["O", 0.2463, 0.7195, 0.5073], ["O", 0.883, 0.3854, 0.4713], ["O", 0.3678, 0.8626, 0.9834], ["O", 0.6931, 0.9312, 0.8492], ["O", 0.771, 0.9995, 0.5676], ["Mg", 0.3063, 0.086, 0.907], ["Hf", 0.5829, 0.0415, 0.892], ["O", 0.7135, 0.9662, 0.944], ["Mg", 0.3704, 0.8175, 0.5407], ["O", 0.3096, 0.9005, 0.6833]]}, "structure_after_r2scan": {"lattice_angstrom": [[10.88, 0.0, 0.0], [0.0, 10.88, 0.0], [0.0, 0.0, 29.573]], "sites_fractional": [["Si", 0.0193, 0.0109, 0.4539], ["Si", 0.2235, 0.2165, 0.4587], ["Si", 0.9837, 0.4878, 0.4535], ["Si", 0.2829, 0.7721, 0.4568], ["Si", 0.4844, 0.9864, 0.4592], ["Si", 0.7881, 0.2731, 0.465], ["Si", 0.5317, 0.5287, 0.4564], ["Si", 0.7416, 0.7316, 0.4665], ["Si", 0.1306, 0.3732, 0.4146], ["Si", 0.3736, 0.1226, 0.4135], ["Si", 0.1327, 0.8716, 0.4124], ["Si", 0.3848, 0.628, 0.4118], ["Si", 0.6334, 0.3709, 0.4182], ["Si", 0.8768, 0.1278, 0.4142], ["Si", 0.6344, 0.8772, 0.4186], ["Si", 0.8728, 0.6307, 0.4132], ["Si", 0.0019, 0.2523, 0.3676], ["Si", 0.2524, 0.9997, 0.3662], ["Si", 0.0013, 0.7505, 0.3676], ["Si", 0.2527, 0.5011, 0.3684], ["Si", 0.5025, 0.2519, 0.3698], ["Si", 0.7508, 0.002, 0.3691], ["Si", 0.5081, 0.7571, 0.3679], ["Si", 0.7492, 0.4994, 0.3683], ["Si", 0.125, 0.125, 0.3219], ["Si", 0.375, 0.375, 0.3219], ["Si", 0.125, 0.625, 0.3219], ["Si", 0.375, 0.875, 0.3219], ["Si", 0.625, 0.125, 0.3219], ["Si", 0.875, 0.375, 0.3219], ["Si", 0.625, 0.625, 0.3219], ["Si", 0.875, 0.875, 0.3219], ["Si", 0.0, 0.0, 0.2759], ["Si", 0.25, 0.25, 0.2759], ["Si", 0.0, 0.5, 0.2759], ["Si", 0.25, 0.75, 0.2759], ["Si", 0.5, 0.0, 0.2759], ["Si", 0.75, 0.25, 0.2759], ["Si", 0.5, 0.5, 0.2759], ["Si", 0.75, 0.75, 0.2759], ["Si", 0.125, 0.375, 0.2299], ["Si", 0.375, 0.125, 0.2299], ["Si", 0.125, 0.875, 0.2299], ["Si", 0.375, 0.625, 0.2299], ["Si", 0.625, 0.375, 0.2299], ["Si", 0.875, 0.125, 0.2299], ["Si", 0.625, 0.875, 0.2299], ["Si", 0.875, 0.625, 0.2299], ["Si", 0.0, 0.25, 0.1839], ["Si", 0.25, 0.0, 0.1839], ["Si", 0.0, 0.75, 0.1839], ["Si", 0.25, 0.5, 0.1839], ["Si", 0.5, 0.25, 0.1839], ["Si", 0.75, 0.0, 0.1839], ["Si", 0.5, 0.75, 0.1839], ["Si", 0.75, 0.5, 0.1839], ["Si", 0.125, 0.125, 0.138], ["Si", 0.375, 0.375, 0.138], ["Si", 0.125, 0.625, 0.138], ["Si", 0.375, 0.875, 0.138], ["Si", 0.625, 0.125, 0.138], ["Si", 0.875, 0.375, 0.138], ["Si", 0.625, 0.625, 0.138], ["Si", 0.875, 0.875, 0.138], ["Si", 0.0004, 0.9981, 0.0919], ["Si", 0.2488, 0.2511, 0.0891], ["Si", 0.0003, 0.5013, 0.0925], ["Si", 0.2497, 0.7497, 0.0946], ["Si", 0.4949, 0.0048, 0.0907], ["Si", 0.7489, 0.2471, 0.0916], ["Si", 0.5004, 0.4981, 0.0928], ["Si", 0.7474, 0.7536, 0.0904], ["Si", 0.1168, 0.3754, 0.0433], ["Si", 0.371, 0.1269, 0.0402], ["Si", 0.1242, 0.8688, 0.0483], ["Si", 0.3712, 0.6246, 0.0494], ["Si", 0.609, 0.3614, 0.0472], ["Si", 0.874, 0.1149, 0.0445], ["Si", 0.6164, 0.8779, 0.044], ["Si", 0.876, 0.6255, 0.046], ["Si", 0.9707, 0.2617, 0.9992], ["Si", 0.2665, 0.9649, 0.0014], ["Si", 0.0167, 0.7361, 0.0001], ["Si", 0.2208, 0.5326, 0.0039], ["Si", 0.5113, 0.2177, 0.9855], ["Si", 0.7172, 0.0265, 0.9983], ["Si", 0.4732, 0.7602, 0.0012], ["Si", 0.7664, 0.4661, 0.0115], ["Mg", 0.7062, 0.3232, 0.5691], ["Hf", 0.1072, 0.9002, 0.9013], ["O", 0.4753, 0.4607, 0.6601], ["O", 0.3207, 0.8952, 0.5977], ["O", 0.5368, 0.6149, 0.8557], ["O", 0.6094, 0.1873, 0.599], ["O", 0.6182, 0.7011, 0.6389], ["O", 0.8514, 0.8141, 0.7159], ["O", 0.0315, 0.5625, 0.4979], ["O", 0.7428, 0.4102, 0.7862], ["O", 0.3848, 0.6559, 0.5983], ["O", 0.4379, 0.1121, 0.8563], ["O", 0.4916, 0.8907, 0.8791], ["O", 0.9573, 0.2272, 0.8452], ["O", 0.5105, 0.3053, 0.7693], ["O", 0.0625, 0.7652, 0.5791], ["O", 0.4662, 0.1081, 0.9463], ["O", 0.7881, 0.761, 0.5191], ["Mg", 0.1467, 0.5828, 0.904], ["Mg", 0.3505, 0.6217, 0.8196], ["Hf", 0.2303, 0.2908, 0.5705], ["O", 0.2258, 0.9822, 0.8625], ["Hf", 0.1341, 0.6133, 0.5465], ["O", 0.3866, 0.6897, 0.6936], ["Hf", 0.4745, 0.0349, 0.7114], ["O", 0.6309, 0.631, 0.4762], ["O", 0.6321, 0.4919, 0.5824], ["O", 0.2406, 0.1473, 0.6159], ["O", 0.1247, 0.7388, 0.871], ["O", 0.8418, 0.0161, 0.6692], ["Hf", 0.5864, 0.448, 0.8202], ["O", 0.4, 0.1927, 0.6845], ["Hf", 0.606, 0.0159, 0.567], ["O", 0.2531, 0.4794, 0.5537], ["Mg", 0.3751, 0.9417, 0.829], ["Hf", 0.4425, 0.4963, 0.5669], ["Hf", 0.6619, 0.5161, 0.6542], ["O", 0.6673, 0.5892, 0.7172], ["O", 0.2864, 0.5208, 0.8684], ["Hf", 0.1039, 0.4991, 0.7324], ["O", 0.8434, 0.513, 0.6383], ["O", 0.854, 0.3555, 0.9877], ["O", 0.8382, 0.7777, 0.6133], ["Hf", 0.6386, 0.6054, 0.9144], ["O", 0.0942, 0.859, 0.7563], ["O", 0.7355, 0.7398, 0.8902], ["O", 0.0424, 0.2908, 0.5697], ["Hf", 0.9761, 0.9683, 0.7154], ["O", 0.1965, 0.6395, 0.7677], ["O", 0.023, 0.4547, 0.8866], ["Mg", 0.8414, 0.09, 0.8537], ["O", 0.4321, 0.7857, 0.7967], ["O", 0.5843, 0.9802, 0.6373], ["O", 0.4556, 0.3478, 0.85], ["O", 0.0275, 0.0136, 0.584], ["Hf", 0.1707, 0.979, 0.6247], ["O", 0.9599, 0.9412, 0.4969], ["Hf", 0.4575, 0.8085, 0.6389], ["O", 0.7035, 0.4536, 0.8762], ["O", 0.1569, 0.629, 0.6751], ["Mg", 0.4366, 0.4203, 0.7259], ["O", 0.0409, 0.5437, 0.6009], ["Mg", 0.8373, 0.8672, 0.9168], ["Mg", 0.7282, 0.859, 0.6666], ["Hf", 0.3725, 0.2144, 0.8053], ["O", 0.7116, 0.1852, 0.8878], ["O", 0.2643, 0.4224, 0.7136], ["O", 0.5242, 0.6893, 0.9567], ["Mg", 0.6877, 0.7085, 0.5751], ["O", 0.9503, 0.0926, 0.7635], ["O", 0.6561, 0.1638, 0.9877], ["Hf", 0.821, 0.6603, 0.7499], ["O", 0.9216, 0.6318, 0.8037], ["O", 0.9519, 0.9664, 0.8809], ["O", 0.4147, 0.3264, 0.5838], ["O", 0.6409, 0.1189, 0.7153], ["Hf", 0.7238, 0.146, 0.6535], ["O", 0.9534, 0.5917, 0.708], ["Hf", 0.2128, 0.2384, 0.6825], ["O", 0.6723, 0.3274, 0.6757], ["Mg", 0.9178, 0.1567, 0.5616], ["O", 0.4674, 0.4834, 0.5026], ["O", 0.5192, 0.3364, 0.9475], ["O", 0.0358, 0.3365, 0.6924], ["Mg", 0.896, 0.457, 0.8302], ["O", 0.2776, 0.2527, 0.5072], ["O", 0.7709, 0.2309, 0.5178], ["Hf", 0.615, 0.8054, 0.8425], ["O", 0.1146, 0.117, 0.4722], ["Hf", 0.0792, 0.2874, 0.8914], ["O", 0.2014, 0.9974, 0.9525], ["O", 0.3855, 0.876, 0.4772], ["Hf", 0.9856, 0.3786, 0.6278], ["O", 0.4686, 0.5434, 0.7741], ["O", 0.1175, 0.6314, 0.9805], ["O", 0.0109, 0.2186, 0.9487], ["Hf", 0.0645, 0.2237, 0.7867], ["O", 0.5491, 0.8348, 0.5675], ["O", 0.4126, 0.0482, 0.773], ["Mg", 0.4924, 0.2847, 0.6395], ["O", 0.5573, 0.8601, 0.7063], ["O", 0.1981, 0.2412, 0.8357], ["O", 0.2255, 0.2088, 0.7528], ["Hf", 0.3674, 0.3959, 0.9086], ["Hf", 0.979, 0.6757, 0.6427], ["O", 0.0767, 0.8444, 0.6668], ["O", 0.1071, 0.0771, 0.6827], ["Hf", 0.2125, 0.7768, 0.7124], ["Mg", 0.7133, 0.3297, 0.9274], ["O", 0.5333, 0.0455, 0.5063], ["Mg", 0.0727, 0.7321, 0.8071], ["O", 0.7225, 0.5178, 0.9625], ["O", 0.8418, 0.2554, 0.6138], ["O", 0.9774, 0.8095, 0.954], ["Mg", 0.3033, 0.5351, 0.6563], ["O", 0.1959, 0.3766, 0.6331], ["O", 0.2826, 0.4966, 0.9561], ["O", 0.2541, 0.2628, 0.9188], ["O", 0.6761, 0.7435, 0.7825], ["O", 0.029, 0.4021, 0.7827], ["Hf", 0.9206, 0.8761, 0.558], ["Hf", 0.523, 0.7063, 0.7434], ["Mg", 0.6759, 0.2847, 0.7424], ["O", 0.2493, 0.722, 0.5083], ["O", 0.8848, 0.387, 0.4718], ["O", 0.3676, 0.8598, 0.986], ["O", 0.7045, 0.9652, 0.8472], ["O", 0.7839, 0.0085, 0.5683], ["Mg", 0.3129, 0.0913, 0.909], ["Hf", 0.5881, 0.0548, 0.8961], ["O", 0.7171, 0.9691, 0.9467], ["Mg", 0.3785, 0.809, 0.5445], ["O", 0.3247, 0.9184, 0.6843]]}, "definitions": "The barrier for holes is the channel's valence edge less the insulator's, and that for electrons is the insulator's conduction edge less the channel's. By our own rule, the glass's valence edge passes over one filled level for every 20 anions, which in oxides usually puts it 0.2 to 0.7 eV under the highest, and with nitrogen can put it further. Its conduction edge passes over up to as many empty levels that are spread over fewer than ten atoms.", "run_times": ["r²SCAN and HSE06 on the channel's crystal in our DFT code (8 atoms): 26 s on 16 vCPUs (Intel Xeon).", "melt, quench and vibrations of the glass with PET-MAD, 6 runs (104 atoms): 1,534 to 2,556 s each on 4 vCPUs (AMD EPYC).", "r²SCAN relaxation of the glass in our DFT code, 6 runs (104 atoms): 89 to 651 s each on 16 vCPUs (AMD EPYC, Intel Xeon).", "levels of the glass in our DFT code, once with HSE06 and twice with dielectric-dependent PBE0, 6 runs (104 atoms): 507 to 1,567 s each on 16 vCPUs (AMD EPYC, Intel Xeon).", "melt and quench of the insulator on the channel with PET-MAD, 10 runs (221 atoms): 489 to 1,217 s each on 16 vCPUs (AMD EPYC, Intel Xeon).", "r²SCAN relaxation of the stack in our DFT code, 10 runs (221 atoms): 156 to 453 s each on 16 vCPUs (AMD EPYC, Intel Xeon)."]}